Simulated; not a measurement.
{"formula": "Ta5Si3", "space_group": "I4/mcm", "property": "orbital make-up of the electronic states", "method": {"name": "r²SCAN, with Löwdin's projections of the states", "program": "our DFT code", "known_error": "In our tests on 61 crystals, our DFT code and VASP agreed within 0.05 eV on a centre and 1 point on a share nine times in ten, but another choice of orbitals often changes a share by 10 to 60% of itself, and typically moves a centre by 0.1 eV, or by 0.3 for an early metal's d and 0.7 for a metal's p."}, "notes": ["Our DFT code projects the states on free atoms' orbitals, made orthogonal by Löwdin's method, and our own script averages over energy, so counts and shares are approximate.", "A shell's centre is the mean energy of the middle 80% of its filled states, over all its element's atoms, and its marks are the means around their 10% and 90% points. Its count includes its share of the bonds, so a formally empty shell has one too.", "Energies are from the Fermi level, and states are counted down to −17 eV. A shell may have gaps between its marks, so its centre is a mean and needn't be a level. Weight in a distant band can pull a mark far out, and the centre too.", "Densities of states are of both spins, and are converged to about 5%, except beside narrow peaks and in dips. Those at the Fermi level are averaged over about 0.1 eV, so beside a steep edge they take in its tail.", "The rest of the states lies in shells that aren't named, such as most elements' outer s, or in no orbital, as between the atoms. Most metals' empty p shells aren't projected on, so their neighbours' counts and shares take in part of that weight.", "These states are calculated without spin–orbit coupling, which would split Ta 5d.", "The remaining notes are on the crystal's structure and ground state.", "A real form can lie above another if it is made at high pressure or temperature. DFT can also misrank two forms, as r²SCAN puts rutile above anatase, and hcp Co above bcc."], "caution": "The crystal's structure or ground state is in some doubt; see the notes after the results.", "structure": {"cell": {"a": 9.957, "c": 5.094}, "sites": [["Ta", "4b", 0, 0.5, 0.25], ["Ta", "16k", 0.075, 0.2198, 0], ["Si", "4a", 0, 0, 0.25], ["Si", "8h", 0.1653, 0.6653, 0]], "relaxed_in": "r²SCAN", "starting_structure": "a measured one from the Crystallography Open Database"}, "values": {"filled_shells": {"Ta 5d": {"electrons_per_atom": 4.2, "centre_eV": -2.58, "lower_mark_eV": -6.3, "upper_mark_eV": -0.5}, "Si 3p": {"electrons_per_atom": 2.9, "centre_eV": -4.02, "lower_mark_eV": -7.0, "upper_mark_eV": -1.8}}, "states_at_the_fermi_level_per_eV_per_atom": 0.42, "mean_states_per_eV_per_atom_in_ranges_from_the_fermi_level": {"−1.5 to 0 eV": 0.6, "−0.3 to 0 eV": 0.61, "0 to 0.3 eV": 0.33, "0 to 1.5 eV": 0.41}, "shares_at_the_fermi_level_percent": {"Ta 5d": 80, "Si 3p": 9, "the rest": 11}, "states_at_the_fermi_level_per_eV_per_atom_of_its_element": {"Ta 5d": 0.53, "Si 3p": 0.099}}, "ground_state": {"method": "r²SCAN", "program": "our DFT code", "energy_above_hull_meV_per_atom": 53, "magnetic_order": "none"}, "notes_on_the_results": {"notes": ["Within 1.5 eV of the Fermi level the density of states, per eV and atom and averaged over about 0.1 eV, is highest (0.87) at the lower end of that range. Within 1.5 eV of the Fermi level it is lowest (0.34) at +1.15 eV.", "The remaining notes are on the crystal's structure and ground state.", "The crystal lies 53 meV per atom above another structure of this formula, a measured one (COD 1528331) in space group I4/mcm too but with its atoms arranged differently.", "Spin–orbit coupling takes the ground state's density of states at the Fermi level from 0.42 to 0.33 per eV per atom."]}, "run_times": {"this_property": ["Our DFT code, r²SCAN single point with density of states (16 atoms, 8×8×8 k-mesh, 15×15×15 k-mesh for the density of states): 41 s on 16 vCPUs (AMD EPYC)."]}}